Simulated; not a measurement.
{"formula": "NiAuBi4", "space_group": "C2/c", "property": "optical response and colour of a metal", "method": {"name": "r²SCAN+rVV10", "program": "dft", "known_error": "In our tests on 21 metals, its reflectance near 633 nm missed the measured one by 4 percentage points in the median, but by 19 to 28 in copper, TiN and AuAl₂, and in an earlier test by 38 in VN."}, "notes": ["The spectrum is that of independent particles, without local fields or spin–orbit coupling. The free electrons' damping isn't calculated, but taken as 0.1 eV. The transitions between bands are smeared by 0.1 eV, and their lifetimes, which would smooth peaks and dips, are left out.", "A reflectance is a flat surface's at normal incidence, and the colour is that of its mirror reflection in daylight. They and ε are means over polarisations. The film is free-standing and has that mean ε, and the sunlight is AM1.5G. The sphere is far smaller than the wavelength, and a value for a range is a mean over photon energy.", "The lowest plasmon is taken as the first energy at which ε₁ rises through zero with an ε₂ under 2, or under 5 if that zero is sharp. The strongest peak of energy loss can lie far higher. Over 8 eV ε₁ often grazes zero, so the plasmon can be many eV wide, and another zero could have counted. Its energy hasn't been tested against measurement."], "values": {"unscreened_plasma_energy_of_free_electrons_eV": 3.97, "least_unscreened_plasma_energy_over_polarisations_eV": 3.54, "polarisation_of_plasmon_and_onset": "in the direction in which the crystal conducts best", "lowest_plasmon_eV": 14.15, "interband_onset_eV": null, "reflectance_percent": {"450 nm": 64, "550 nm": 62, "633 nm": 63, "650 nm": 64}, "permittivity_at_633_nm": {"ε1": -5.5, "ε2": 28}, "interband_ε2": {"0.5 eV": 107, "0.75 eV": 66, "1 eV": 53, "1.25 eV": 46, "1.5 eV": 36, "2 eV": 27, "3 eV": 19, "5 eV": 6.6}, "plasmonic_quality_−ε1/ε2_at_633_nm": 0.2, "colour_CIELAB": {"L*": 83, "a*": 1, "b*": -1, "C*": 1}, "sunlight_absorbed_by_an_opaque_piece_percent": 33, "daylight_through_a_10_nm_film_percent": 15, "width_of_hyperbolic_range_eV": 0.0, "absorption_of_a_small_sphere_in_water_um2_per_um3": {"400 to 700 nm": 10, "700 to 1350 nm": 3.5}, "mean_interband_ε2_from_800_to_2500_nm": 57}, "structure": {"cell": {"a": 8.591, "b": 13.2, "c": 6.075, "beta": 118.25}, "sites": [["Ni", "4e", 0, 0.032, 0.25], ["Au", "4e", 0, 0.3673, 0.25], ["Bi", "8f", 0.1235, 0.1811, 0.5957], ["Bi", "8f", 0.2255, 0.442, 0.8468]], "relaxed_in": "r²SCAN+rVV10", "starting_structure": "a calculated one from the Alexandria database"}, "ground_state": {"method": "r²SCAN+rVV10", "program": "dft", "energy_above_hull_meV_per_atom": 106, "magnetic_order": "none"}, "notes_on_the_results": {"notes": ["The free electrons' plasma energy is 3.97 eV (4.5 at 26° from c, 3.9 at 54° from a and 3.5 along b). The plasmon is given for light polarised in the direction in which the crystal conducts best. With the transitions between bands, the lowest plasmon lies at 14.15 eV, where that polarisation's ε₁ rises through zero and ε₂, with the free electrons' part, is 0.92.", "For light polarised in the direction in which the crystal conducts best, the ε₂ of the transitions between bands is already over 1 at 0.3 eV, the lowest energy that is looked at, so no onset is given. A clear window, in which it stays under 1 just above the plasmon, is looked for only where the plasmon lies under 5 eV.", "At 633 nm, depending on the polarisation, the reflectance runs from 59 to 68%, a contrast of 9 points.", "The absorption of a small sphere of it in water has no strong, clear peak between 0.5 and 5 eV, but rises to 70 μm² per μm³ by 5 eV. The sphere's plasmon needs ε₁ near −3.5 and a small ε₂.", "From 0.78 eV to 1.53 eV, ε₁ is negative for one polarisation and positive for another. But to count as hyperbolic it has to be larger in size than ε₂ in both, and no such range is 0.05 eV wide. Within that stretch it comes nearest at 1.00 eV, where ε is −27 + 58i at 4° from a and 9.9 + 49i along b."]}, "run_times": {"this_property": ["r²SCAN+rVV10 single point with independent-particle optics (12 atoms, 192 k-points, 48-point k-mesh for the optics, 193 bands, k·p interpolation between the k-points): 68 s on 16 vCPUs (Intel Xeon)."]}}